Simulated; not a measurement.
{"formula": "SrClF", "space_group": "P4/nmm", "property": "relaxed structure and ground state", "method": {"name": "MS2", "program": "VASP 6.6.1", "in_general": "The crystal is relaxed with density functional theory in VASP, a plane-wave PAW code, using MS2, a meta-GGA functional, with spin. DFT starts from a learned potential's guess (PET-MAD or PET-OMat) where that lies near the starting structure, and from the starting structure too where the guess goes far. A few collinear magnetic orders are tried wherever a moment survives, and the relaxation keeps the starting symmetry unless such an order lowers it. All this is at 0 K, for perfectly ordered crystals, without zero-point energy, spin–orbit coupling, a Hubbard U or long-range dispersion forces. VASP gives the energies, forces and stresses, and our own optimiser moves the atoms and the cell, with the stress corrected for the finite cutoff. In our tests, runs on one structure settled in states up to 0.17 eV per atom apart, and volumes were up to 8% too small."}, "values": {"volume_Å3_per_atom": 19.71, "density_g_per_cm3": 3.99, "formation_energy_eV_per_atom": -3.338, "band_gap_eV": 6.47, "least_direct_gap_eV": 6.47, "magnetic_order": "none"}, "structure": {"origin_choice": 2, "cell": {"a": 4.118, "c": 6.974}, "sites": [["Sr", "2c", 0.25, 0.25, 0.2008], ["Cl", "2c", 0.25, 0.25, 0.6448], ["F", "2a", 0.75, 0.25, 0]], "relaxed_in": "MS2", "starting_structure": "a measured one from the Crystallography Open Database", "before_relaxation": {"space_group": "P4/nmm", "origin_choice": 2, "cell": {"a": 4.126, "c": 6.958}, "sites": [["Sr", "2c", 0.25, 0.25, 0.2015], ["Cl", "2c", 0.25, 0.25, 0.6429], ["F", "2a", 0.75, 0.25, 0]]}}, "measured": ["Measured at an unlisted temperature: a = 4.126 Å and c = 6.958 Å (Sauvage, Acta Crystallographica B, 1974; COD 9013892). The relaxed volume is 0.2% smaller. In the measured cell, the relaxed fractional coordinates put every atom within 0.02 Å of its measured place."], "notes_on_the_results": {"notes": ["Relaxed SrClF: space group P4/nmm, 6 atoms in the primitive cell, 19.71 Å³ per atom, 3.99 g/cm³", "Neighbours: Sr has 4 F at 2.49 Å and 5 Cl at 3.10 Å. Cl has 5 Sr at 3.10 Å. F has 4 Sr at 2.49 Å.", "Formation energy: −3.338 eV per atom, from fcc Sr (space group Fm-3m), Cl₂ molecules and F₂ molecules.", "Magnetism: no moments survive from a start with parallel spins.", "Band gap (MS2): 6.47 eV, direct, at Γ."]}, "run_times": {"this_calculation": ["VASP, MS2 single point, 2 runs (6 atoms): 49 s (150 k-points) and 71 s (75 k-points, spin-polarised, light settings) on 4 vCPUs.", "The learned potential PET-OMat, finite-difference Hessian to precondition DFT's relaxation (6 atoms): 9 s on 4 vCPUs (AMD EPYC).", "VASP, MS2 relaxation (6 atoms, 75 k-points, 3 steps): 2.1 min on 4 vCPUs (AMD EPYC).", "VASP, MS2 single point with band energies (6 atoms, 72 k-points, bands at 69 k-points): 2.0 min on 4 vCPUs (Intel Xeon).", "Together these used 25 vCPU-minutes."]}}